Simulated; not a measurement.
{"material": "Hf0.5Zr0.5O2 with Al on 12.5% of the cation sites, Ti on 6.25% of the cation sites and compensating vacancies on 3.12% of the O sites, stress-free", "wanted": "its permittivity, stiffness and piezoelectric constants", "series": ["Hf0.5Zr0.5O2 with 4 Al on cation sites, 2 X on cation sites and 2 anion vacancies, in a cell of 32 formula units, stress-free: the element X changes", "Hf0.5Zr0.5O2 with 2n Al on cation sites, n Ti on cation sites and n anion vacancies, in a cell of 32 formula units, stress-free: the number n changes", "Fluorite oxides with 4 Al on cation sites, 2 Ti on cation sites and 2 anion vacancies, in a cell of 32 formula units, stress-free: the host changes", "Hf0.5Zr0.5O2 with 4 X on cation sites, 2 Ti on cation sites and 2 anion vacancies, in a cell of 32 formula units, stress-free: the element X changes"], "method": "Plane-wave PAW DFT in our DFT code, at 0 K, in a neutral periodic cell of 32 formula units, Hf13Zr13Al4Ti2O62, with a smooth cutoff centred at 570 eV (510 in HSE06). Structures were searched with the learned potential PET-MAD, and relaxed on the forces of r²SCAN+rVV10. The cations are in one fixed quasi-random arrangement. Vacancies and guest anions are on the lowest sites that a search of each stress-free phase found. The search for the tetragonal phase leans against forms in which Hf and Zr lose their eighth bond, so such a form can lie lower. The cell's edges are relaxed and its angles held, but for the monoclinic one. Values in r²SCAN, PBEsol, LDA and HSE06 are each relaxed again in that functional, on its own lattice. Gaps are between the last filled and the first empty level on four k-points that include Γ, after a search for lower electronic states. Optical permittivities and Born charges are by perturbation theory, on k-points that our DFT code refines. The ions' harmonic response, the stiffness and the Berry phases are by finite differences on the k-point (¼, ¼, ¼), and in HSE06 on those four points.", "definitions": "Permittivities are relative and at fixed strain, stiffnesses are at fixed field, and piezoelectric constants are the proper ones. All are those of one domain, with no part from moving walls, hopping defects or a change of phase. Axes 1, 2 and 3 are x, y and z, which lie along or near each cell's a, b and c. In the polar phase a is the long axis, and c points along the polarisation as counted from the fluorite structure. The tetragonal phase has a cell like the fluorite's, and its fourfold axis is that of its largest shift, which is usually a. d33f is along c, with the plane across it clamped. A mean is a third of the trace. The effective polar frequency is that at which one vibration with all the Born charges' strength would give the ions' part of the permittivity. The shifts are means along axis 3, for a field or a strain along it, and linearity is tested only there. Coordinations are Hoppe's effective ones.", "known_errors": ["Mean errors of r²SCAN+rVV10 against measurements at room temperature, with marks that were set beforehand: monoclinic and polar fluorites' static permittivity, 17% on 4 values (mark 25%); bulk yttria-stabilised zirconia's static permittivity, 21% on 4 values (mark 20%) and 44% on 1 change with doping, which misses; doped tetragonal and cubic films' static permittivity, 41% on 6 values (mark 25%), which misses; yttria-stabilised zirconia's optical permittivity, 9% on 1 value (mark 10%).", "For HfO2 and its alloys alone, the sizes were off by these amounts: static permittivity −31 to +145% (8 values).", "For ZrO2 and its alloys alone, the sizes were off by these amounts: static permittivity −11 to +27% (6 values); optical permittivity +9% (1 value).", "Laboratories differ by up to about half on these permittivities. Stiffnesses, piezoelectric constants, strained films and uncompensated vacancies weren't checked against measurements.", "Against denser k-meshes, in one or two doped cells, the semilocal permittivities, stiffnesses and e33 moved by 0.2% at most, and the shears' e by under 2%, but the one k-point splits tetragonal HfO2's two equal principal values by up to 6%.", "In 16 polar cells VASP, along our DFT code's patterns of shifts, differed on average by 2.9% in the ions' part of ε33, 3.7% in e33 and 0.6% in C33.", "In 3 doped hafnias, the standard deviation between two or three quasi-random arrangements was 0 to 2% in the monoclinic phase's mean static permittivity, 1 to 5% in the polar one's, 18 to 39% in the tetragonal one's and 7 to 43% in e33.", "In 5 doped zirconias, the standard deviation between two or three quasi-random arrangements was 0 to 1% in the monoclinic phase's mean static permittivity, 1 to 10% in the polar one's, 2 to 7% in the tetragonal one's and 3 to 32% in e33."], "doubts": ["Some of these results are doubtful; see the notes after them."], "phases": {"polar orthorhombic (Pca2₁)": {"mean_static_permittivity": {"r²SCAN+rVV10": 23.4, "r²SCAN": 24.1, "PBEsol": 25.4, "LDA": 24.8, "HSE06": 24.3}, "static_permittivity_11_22_33": {"r²SCAN+rVV10": [19.6, 24.7, 25.9], "r²SCAN": [20.9, 24.5, 26.8], "PBEsol": [21.1, 27.2, 28.0], "LDA": [20.5, 26.9, 27.1], "HSE06": [20.8, 23.9, 28.1]}, "mean_optical_permittivity": {"r²SCAN+rVV10": 4.72, "r²SCAN": 4.67, "PBEsol": 5.14, "LDA": 5.17, "HSE06": 4.34}, "e33_C_per_m2": {"r²SCAN+rVV10": -2.05, "r²SCAN": -2.13, "PBEsol": -2.08, "LDA": -2.0, "HSE06": -2.57}, "e31_C_per_m2": {"r²SCAN+rVV10": -1.93, "r²SCAN": -2.39, "PBEsol": -1.93, "LDA": -1.41, "HSE06": -2.97}, "e32_C_per_m2": {"r²SCAN+rVV10": -1.34, "r²SCAN": -1.35, "PBEsol": -1.08, "LDA": -0.95, "HSE06": -1.48}, "e15_C_per_m2": {"r²SCAN+rVV10": -0.37, "r²SCAN": -0.39, "PBEsol": -0.42, "LDA": -0.27, "HSE06": -0.52}, "e24_C_per_m2": {"r²SCAN+rVV10": 0.3, "r²SCAN": 0.23, "PBEsol": 0.35, "LDA": 0.51, "HSE06": 0.18}, "d33_pm_per_V": {"r²SCAN+rVV10": -5.6, "r²SCAN": -7.8, "PBEsol": -6.2, "LDA": -5.3, "HSE06": -16.3}, "d31_pm_per_V": {"r²SCAN+rVV10": -6.8, "r²SCAN": -15.2, "PBEsol": -7.7, "LDA": -3.4, "HSE06": -34.7}, "d32_pm_per_V": {"r²SCAN+rVV10": 0.0, "r²SCAN": 1.3, "PBEsol": 1.3, "LDA": -0.2, "HSE06": 5.3}, "d15_pm_per_V": {"r²SCAN+rVV10": -10.6, "r²SCAN": -18.8, "PBEsol": -13.0, "LDA": -6.0, "HSE06": -34.2}, "d24_pm_per_V": {"r²SCAN+rVV10": 4.0, "r²SCAN": 3.0, "PBEsol": 5.1, "LDA": 8.2, "HSE06": 2.6}, "d33f_pm_per_V": {"r²SCAN+rVV10": -6.66, "r²SCAN": -8.11, "PBEsol": -7.08, "LDA": -6.24, "HSE06": -11.13}, "C11_C22_C33_GPa": {"r²SCAN+rVV10": [246, 343, 314], "r²SCAN": [213, 324, 289], "PBEsol": [241, 309, 302], "LDA": [277, 277, 322], "HSE06": [178, 316, 273]}, "C23_C13_C12_GPa": {"r²SCAN+rVV10": [113, 47, 109], "r²SCAN": [103, 26, 91], "PBEsol": [106, 50, 105], "LDA": [92, 67, 95], "HSE06": [95, -1, 79]}, "C44_C55_C66_GPa": {"r²SCAN+rVV10": [69, 41, 86], "r²SCAN": [73, 34, 82], "PBEsol": [63, 40, 75], "LDA": [69, 55, 67], "HSE06": [73, 33, 78]}, "Hill_bulk_and_shear_moduli_GPa": {"r²SCAN+rVV10": [156, 74], "r²SCAN": [129, 68], "PBEsol": [150, 69], "LDA": [147, 75], "HSE06": [99, 62]}, "gap_eV": {"r²SCAN+rVV10": 3.2, "r²SCAN": 3.28, "PBEsol": 2.82, "LDA": 2.79, "HSE06": 4.69}, "lattice_constants_A": {"r²SCAN+rVV10": [5.244, 4.972, 5.059], "r²SCAN": [5.285, 4.98, 5.085], "PBEsol": [5.234, 4.97, 5.052], "LDA": [5.172, 4.935, 5.003], "HSE06": [5.29, 4.972, 5.086]}, "what_explains_them_in_r²SCAN+rVV10": {"volume_per_cation_site_A3": 32.98, "density_g_per_cm3": 7.399, "by_element": {"Al": {"coordination": 4.9, "bond_A": 1.867, "bader_charge_e": 2.59, "mean_born_charge_e": 3.33, "shift_against_O_pm_per_MV_per_cm": 0.45, "shift_against_O_pm_per_percent_of_strain": -0.87}, "Hf": {"coordination": 6.1, "bond_A": 2.098, "bader_charge_e": 2.71, "mean_born_charge_e": 5.14, "shift_against_O_pm_per_MV_per_cm": 0.88, "shift_against_O_pm_per_percent_of_strain": -1.29}, "Zr": {"coordination": 6.5, "bond_A": 2.136, "bader_charge_e": 2.69, "mean_born_charge_e": 5.26, "shift_against_O_pm_per_MV_per_cm": 0.98, "shift_against_O_pm_per_percent_of_strain": -1.18}, "Ti": {"coordination": 4.8, "bond_A": 1.94, "bader_charge_e": 2.34, "mean_born_charge_e": 5.12, "shift_against_O_pm_per_MV_per_cm": 1.16, "shift_against_O_pm_per_percent_of_strain": -3.1}, "O": {"coordination": 3.0, "bond_A": 2.064, "bader_charge_e": -1.38, "mean_born_charge_e": -2.56}}, "largest_shear_stress_that_the_held_shape_leaves_GPa": 1.7, "anions'_mean_polar_shift_A": 0.158, "vacancies'_and_guest_anions'_sites": [{"what": "anion vacancy", "bonded_sites": ["Al", "Al", "Hf"], "nearest_dopant_A": 2.1, "nearest_vacancy_A": 2.5}, {"what": "anion vacancy", "bonded_sites": ["Al", "Al", "Hf", "Zr"], "nearest_dopant_A": 2.1, "nearest_vacancy_A": 2.5}], "effective_polar_frequency_per_cm": 303, "ions'_part_of_the_permittivity_33": {"linear": 21.2, "between fields of ±1 MV/cm": 21.3}, "with_the_ions_clamped": {"e33_C_per_m2": 0.45, "C33_GPa": 427}, "ions'_part_of_e33_C_per_m2": {"linear": -2.5, "between strains of ±0.5%": -2.51}}}, "tetragonal (P4₂/nmc)": {"mean_static_permittivity": {"r²SCAN+rVV10": 32.5, "r²SCAN": 30.2, "PBEsol": 43.8, "LDA": 34.3, "HSE06": 28.8}, "static_permittivity's_principal_values": {"r²SCAN+rVV10": [19.4, 37.5, 40.6], "r²SCAN": [18.4, 33.0, 39.3], "PBEsol": [20.6, 40.7, 70.1], "LDA": [21.1, 39.7, 42.2], "HSE06": [18.2, 30.7, 37.4]}, "mean_optical_permittivity": {"r²SCAN+rVV10": 4.7, "r²SCAN": 4.64, "PBEsol": 5.1, "LDA": 5.13, "HSE06": 4.34}, "Hill_bulk_and_shear_moduli_GPa": {"r²SCAN+rVV10": [87, 32]}, "gap_eV": {"r²SCAN+rVV10": 3.45, "r²SCAN": 3.58, "PBEsol": 3.12, "LDA": 3.1, "HSE06": 5.0}, "lattice_constants_A": {"r²SCAN+rVV10": [5.19, 5.036, 5.024], "r²SCAN": [5.231, 5.048, 5.042], "PBEsol": [5.182, 5.035, 5.02], "LDA": [5.114, 4.993, 4.979], "HSE06": [5.228, 5.045, 5.035]}, "share_of_Hf_and_Zr_with_eight_bonds_of_those_that_vacancies_allow": {"r²SCAN+rVV10": 0.72, "r²SCAN": 0.62, "PBEsol": 0.72, "LDA": 0.77, "HSE06": 0.62}, "what_explains_them_in_r²SCAN+rVV10": {"volume_per_cation_site_A3": 32.83, "density_g_per_cm3": 7.432, "by_element": {"Al": {"coordination": 4.4, "bond_A": 1.825, "bader_charge_e": 2.59, "mean_born_charge_e": 3.18, "shift_against_O_pm_per_MV_per_cm": 0.79}, "Hf": {"coordination": 6.6, "bond_A": 2.132, "bader_charge_e": 2.73, "mean_born_charge_e": 5.16, "shift_against_O_pm_per_MV_per_cm": 1.63}, "Zr": {"coordination": 6.2, "bond_A": 2.125, "bader_charge_e": 2.68, "mean_born_charge_e": 5.25, "shift_against_O_pm_per_MV_per_cm": 1.39}, "Ti": {"coordination": 4.7, "bond_A": 1.908, "bader_charge_e": 2.32, "mean_born_charge_e": 4.88, "shift_against_O_pm_per_MV_per_cm": 1.67}, "O": {"coordination": 3.0, "bond_A": 2.062, "bader_charge_e": -1.38, "mean_born_charge_e": -2.54}}, "largest_shear_stress_that_the_held_shape_leaves_GPa": 0.3, "anions'_mean_tetragonal_shift_along_a_b_c_A": [0.33, 0.0, 0.03], "vacancies'_and_guest_anions'_sites": [{"what": "anion vacancy", "bonded_sites": ["Hf", "Ti", "Ti", "Zr"], "nearest_dopant_A": 2.1, "nearest_vacancy_A": 5.6}, {"what": "anion vacancy", "bonded_sites": ["Al", "Al", "Hf", "Zr"], "nearest_dopant_A": 2.1, "nearest_vacancy_A": 5.6}], "effective_polar_frequency_per_cm": 245, "ions'_part_of_the_permittivity_33": {"linear": 35.0, "between fields of ±1 MV/cm": 35.1}}}, "monoclinic (P2₁/c)": {"mean_static_permittivity": {"r²SCAN+rVV10": 18.6, "r²SCAN": 19.0, "PBEsol": 19.2, "LDA": 18.3, "HSE06": 18.4}, "static_permittivity's_principal_values": {"r²SCAN+rVV10": [15.9, 18.9, 20.9], "r²SCAN": [16.2, 19.4, 21.3], "PBEsol": [16.7, 19.7, 21.3], "LDA": [15.8, 18.7, 20.3], "HSE06": [16.0, 18.9, 20.5]}, "mean_optical_permittivity": {"r²SCAN+rVV10": 4.61, "r²SCAN": 4.58, "PBEsol": 5.0, "LDA": 5.01, "HSE06": 4.28}, "Hill_bulk_and_shear_moduli_GPa": {"r²SCAN+rVV10": [201, 89]}, "gap_eV": {"r²SCAN+rVV10": 3.34, "r²SCAN": 3.35, "PBEsol": 2.96, "LDA": 2.96, "HSE06": 4.73}, "lattice_constants_A": {"r²SCAN+rVV10": [5.268, 5.07, 5.1], "r²SCAN": [5.284, 5.084, 5.109], "PBEsol": [5.26, 5.067, 5.102], "LDA": [5.21, 5.024, 5.065], "HSE06": [5.278, 5.084, 5.1]}, "what_explains_them_in_r²SCAN+rVV10": {"angles_deg": [90.0, 90.0, 98.9], "volume_per_cation_site_A3": 33.65, "density_g_per_cm3": 7.251, "by_element": {"Al": {"coordination": 5.0, "bond_A": 1.894, "bader_charge_e": 2.59, "mean_born_charge_e": 3.32, "shift_against_O_pm_per_MV_per_cm": 0.65}, "Hf": {"coordination": 6.5, "bond_A": 2.115, "bader_charge_e": 2.72, "mean_born_charge_e": 5.14, "shift_against_O_pm_per_MV_per_cm": 0.52}, "Zr": {"coordination": 6.4, "bond_A": 2.119, "bader_charge_e": 2.67, "mean_born_charge_e": 5.14, "shift_against_O_pm_per_MV_per_cm": 0.55}, "Ti": {"coordination": 5.5, "bond_A": 1.964, "bader_charge_e": 2.35, "mean_born_charge_e": 5.05, "shift_against_O_pm_per_MV_per_cm": 0.81}, "O": {"coordination": 3.2, "bond_A": 2.075, "bader_charge_e": -1.37, "mean_born_charge_e": -2.53}}, "largest_shear_stress_that_the_held_shape_leaves_GPa": 1.4, "vacancies'_and_guest_anions'_sites": [{"what": "anion vacancy", "bonded_sites": ["Al", "Hf", "Zr"], "nearest_dopant_A": 2.1, "nearest_vacancy_A": 5.5}, {"what": "anion vacancy", "bonded_sites": ["Al", "Zr", "Zr"], "nearest_dopant_A": 2.0, "nearest_vacancy_A": 5.5}], "effective_polar_frequency_per_cm": 346, "ions'_part_of_the_permittivity_33": {"linear": 14.5, "between fields of ±1 MV/cm": 14.6}}}}, "changes": {"from": "Hf0.5Zr0.5O2, stress-free", "the polar phase's mean static permittivity": {"r²SCAN+rVV10": 0.5, "r²SCAN": 0.5, "PBEsol": 1.2, "LDA": 2.1, "HSE06": 1.6, "methods_agree_on_the_sign": "yes"}, "the polar phase's e33, in C/m²": {"r²SCAN+rVV10": -0.53, "r²SCAN": -0.76, "PBEsol": -0.64, "LDA": -0.39, "HSE06": -1.22, "methods_agree_on_the_sign": "yes"}, "the polar phase's d33 with its plane clamped, in pm/V": {"r²SCAN+rVV10": -2.78, "r²SCAN": -4.63, "PBEsol": -3.26, "LDA": -2.08, "HSE06": -7.81, "methods_agree_on_the_sign": "yes"}, "the tetragonal phase's mean static permittivity": {"r²SCAN+rVV10": -27.7, "r²SCAN": -47.1, "PBEsol": -19.6, "LDA": -11.9, "HSE06": -34.1, "methods_agree_on_the_sign": "yes"}, "the monoclinic phase's mean static permittivity": {"r²SCAN+rVV10": 0.1, "r²SCAN": 0.2, "PBEsol": -0.2, "LDA": -0.2, "HSE06": 0.3, "methods_agree_on_the_sign": "too close to tell"}}, "r²SCAN+rVV10_structure_of_the_polar_phase": {"cell_A": [[10.488, 0.0, 0.0], [0.0, 9.945, 0.0], [0.0, 0.0, 10.118]], "fractional_positions": {"Al": "0.9657 0.0061 0.9917; 0.5005 0.5142 0.4440; 0.5356 0.2309 0.2349; 0.2395 0.4874 0.7899", "Hf": "0.9747 0.9989 0.5121; 0.0186 0.7727 0.2541; 0.9965 0.5065 0.4995; 0.0140 0.2589 0.7550; 0.7315 0.7620 0.4965; 0.7315 0.2653 0.4999; 0.5287 0.7624 0.2377; 0.4781 0.4680 0.0351; 0.5243 0.2597 0.7630; 0.2814 0.0035 0.2459; 0.2350 0.7550 0.0099; 0.2249 0.7835 0.5041; 0.2250 0.2484 0.0061", "Zr": "0.0144 0.7685 0.7708; 0.9816 0.5004 0.0051; 0.0146 0.2526 0.2509; 0.7573 0.9866 0.7532; 0.7704 0.9940 0.2390; 0.7269 0.7268 0.9633; 0.7690 0.4901 0.2617; 0.7360 0.2645 0.0057; 0.4977 0.9816 0.9879; 0.4869 0.9977 0.4993; 0.2653 0.9912 0.7655; 0.2639 0.4895 0.2648; 0.2346 0.2577 0.5028", "Ti": "0.7780 0.4943 0.7332; 0.4974 0.7213 0.7174", "O": "0.8569 0.8680 0.8880; 0.8797 0.8547 0.6326; 0.8637 0.8593 0.3800; 0.9225 0.8913 0.1330; 0.8986 0.6143 0.8432; 0.8183 0.5955 0.5758; 0.9349 0.5996 0.3326; 0.8135 0.5952 0.0857; 0.8531 0.3658 0.8673; 0.9048 0.3764 0.6283; 0.8712 0.3574 0.3812; 0.8870 0.3595 0.1257; 0.9290 0.0945 0.8277; 0.8136 0.1000 0.5836; 0.9295 0.0950 0.3359; 0.8228 0.0980 0.0681; 0.6046 0.8703 0.8542; 0.6303 0.8929 0.6125; 0.6165 0.9015 0.3630; 0.6574 0.8733 0.1085; 0.6564 0.6313 0.7909; 0.5464 0.6521 0.5477; 0.6845 0.6613 0.3237; 0.5637 0.6452 0.0600; 0.5975 0.3848 0.9018; 0.6554 0.3843 0.6564; 0.6247 0.4095 0.3974; 0.6319 0.3786 0.1486; 0.6705 0.1505 0.8362; 0.5618 0.1713 0.5798; 0.6823 0.1674 0.3232; 0.5746 0.1415 0.0847; 0.3556 0.8478 0.8779; 0.3791 0.8486 0.6253; 0.3671 0.8642 0.3750; 0.4038 0.8597 0.1216; 0.3856 0.5918 0.7447; 0.4405 0.5911 0.2981; 0.3136 0.5796 0.0752; 0.3537 0.3710 0.8810; 0.3617 0.4097 0.4508; 0.3924 0.3379 0.1671; 0.4310 0.0939 0.8246; 0.3199 0.0955 0.5832; 0.4374 0.1143 0.3298; 0.3232 0.0871 0.0657; 0.1037 0.8975 0.9047; 0.1258 0.9056 0.6430; 0.1137 0.9031 0.3940; 0.1694 0.8672 0.1587; 0.1602 0.6416 0.8470; 0.0835 0.6613 0.5935; 0.1860 0.6527 0.3532; 0.0667 0.6543 0.0930; 0.1039 0.3912 0.8845; 0.1738 0.3968 0.6479; 0.1148 0.3908 0.3835; 0.1384 0.3873 0.1332; 0.1799 0.1605 0.8272; 0.0651 0.1683 0.5751; 0.1866 0.1630 0.3226; 0.0667 0.1415 0.0735"}}, "notes_on_the_results": {"doubts": ["In r²SCAN and HSE06 the polar cell lies 25 to 28% of the way from the pure phase to the monoclinic phase, so its piezoelectric constants can be far from an undistorted one's.", "Of two searches for the stress-free polar phase, before any neutral vacancy was added, the less distorted cell was kept, which lay 20% of the way to another phase or variant. The other, at 33%, was 5 meV per formula unit lower in r²SCAN+rVV10.", "The polar phase's softest strain has a modulus of 34 GPa in r²SCAN+rVV10, 25 GPa in r²SCAN, 34 GPa in PBEsol, 50 GPa in LDA and 19 GPa in HSE06, so the constants d that involve it are uncertain.", "In every method the tetragonal cell has distorted with the cell's own period, and only 62 to 77% of the Hf and Zr that could have eight bonds keep them. That can halve its permittivity."]}, "run_times": ["one phase's search with PET-MAD, and its r²SCAN+rVV10 relaxations in our DFT code, 6 runs (94 atoms): 1,053 to 4,941 s each on 8 vCPUs (Intel Xeon).", "r²SCAN+rVV10 relaxations and responses to fields and strains, for 3 phases, in our DFT code (94 atoms): 3,127 s on 16 vCPUs (AMD EPYC).", "the phases relaxed again in r²SCAN, in our DFT code, with steps from PET-MAD (94 atoms): 642 s on 8 vCPUs (Intel Xeon).", "r²SCAN relaxations and responses to fields and strains, for 3 phases, in our DFT code (94 atoms): 9,589 s on 8 vCPUs (Intel Xeon).", "the phases relaxed again in PBEsol, in our DFT code, with steps from PET-MAD (94 atoms): 231 s on 8 vCPUs (Intel Xeon).", "PBEsol relaxations and responses to fields and strains, for 3 phases, in our DFT code (94 atoms): 3,690 s on 8 vCPUs (AMD EPYC).", "the phases relaxed again in LDA, in our DFT code, with steps from PET-MAD (94 atoms): 262 s on 8 vCPUs (AMD EPYC 9755).", "LDA relaxations and responses to fields and strains, for 3 phases, in our DFT code (94 atoms): 5,553 s on 8 vCPUs (Intel Xeon).", "HSE06 relaxations and responses to fields and strains, for 3 phases, in our DFT code (94 atoms): 461 s on one H100."]}